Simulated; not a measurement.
{"formula": "Fe4N", "space_group": "Pm-3m", "property": "surface energy and work function", "of": {"face": "(1 1 0)", "terminations": ["Fe2N, with 2 Fe at 1.34 Å beneath it as cut", "2 Fe, with Fe2N at 1.34 Å beneath it as cut"]}, "method": {"name": "r²SCAN on a slab", "program": "dft", "known_error": "In our r²SCAN tests on four faces of Fe and Ni, work functions were 0.25 to 1.0 eV too low, and Fe's mean surface energy matched measurement; other magnets' are untested."}, "notes": ["The slab was started in the crystal's magnetic order, and no other was tried at the face.", "The surface stress is rough: in our test on one face of a metal, it went from 0.8 to 1.9 N/m with the mesh and the thickness.", "The moments are sizes, for each element's outermost atoms, however deep those lie. Each is within a sphere whose radius is about 0.4 of its atom's shortest bond, so a change in that bond at the face changes the value by that alone.", "The cut breaks 59.0 Fe–Fe (2.68 Å) and 9.8 Fe–N (1.90 Å) bonds per nm², for the two new faces together.", "The slab's two sides differ, so its energy and stress are their means, and any pair of numbers is in the order of the terminations.", "The slab is bare and stoichiometric. A learned potential (PET-OMat) chose its cut and starting positions, from which r²SCAN relaxed it, with its middle held. A reconstruction may have been missed, and no other thickness was tried.", "The remaining notes are on the crystal's structure and ground state.", "r²SCAN can give a metal moments that are too large, or that the real one lacks, and can choose the wrong order."], "values": {"mean_surface_energy_J_per_m2": 2.13, "work_function_eV": [3.9, 3.95], "mean_tensile_surface_stress_averaged_over_directions_N_per_m": 0.4, "outer_atoms_move_out_from_slab_middle_A": [{"Fe": {"least": -0.35, "greatest": -0.02}, "N": 0.06}, {"Fe": -0.15}], "moment_within_spheres_of_topmost_atoms_μB": [{"Fe": {"least": 2.61, "greatest": 3.05}}, {"Fe": 2.82}], "their_moment_within_spheres_in_the_crystal_μB": [{"Fe": {"least": 2.52, "greatest": 3.12}}, {"Fe": 2.52}]}, "structure": {"cell": {"a": 3.791}, "sites": [["Fe", "1a", 0, 0, 0], ["Fe", "3c", 0, 0.5, 0.5], ["N", "1b", 0.5, 0.5, 0.5]], "relaxed_in": "r²SCAN", "starting_structure": "a calculated one from the Materials Project", "slab": {"atoms": 20, "thickness_A": 10.7, "surface_cell": {"a": 3.79, "b": 5.36, "gamma": 90.0}}}, "ground_state": {"method": "r²SCAN", "program": "dft", "energy_above_hull_meV_per_atom": 21, "magnetic_order": "ferromagnetic"}, "notes_on_the_results": {"notes": ["Another cut of this face gives 2.15 J/m²."]}, "run_times": {"this_property": ["The learned potential PET-OMat, first guess at the structure, which DFT may not use (5 atoms): 7 s on 4 vCPUs (AMD EPYC).", "The learned potential PET-OMat, screening and relaxations of candidate slabs, 3 runs (at most 96 atoms): from 27 s (1 face) to 2.0 min (7 faces) on 16 vCPUs, summing to 3.1 min.", "r²SCAN relaxation in a fixed cell, 5 runs (spin-polarised, cell with vacuum): from 17 s (15 atoms, 100 k-points, 5 steps) to 2.1 min (50 atoms, 28 k-points, 8 steps) on 16 vCPUs (AMD EPYC), summing to 5.3 min.", "r²SCAN single point, 7 runs (spin-polarised): from 25 s (15 atoms, 225 k-points, cell with vacuum) to 2.6 min (50 atoms, 66 k-points, cell with vacuum) on 16 vCPUs (AMD EPYC), summing to 8.9 min.", "r²SCAN single point, 3 runs (5 atoms, spin-polarised): from 32 s (4,050 k-points) to 75 s (4,125 k-points) on 4 vCPUs (AMD EPYC), summing to 3.0 min.", "Together these used 4.8 vCPU-hours.", "These runs were for 5 cuts of its faces together."]}}